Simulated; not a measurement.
{"formula": "La2MnPd3As4", "space_group": "P-4m2", "property": "magnetic moments under pressure", "method": {"name": "r²SCAN, from cells of slightly less and more volume with the shape and atoms relaxed, at 0 K", "program": "dft", "known_error": "In our tests of r²SCAN on three strongly magnetic metals, the net moment's fall with pressure was within 12% of the measured one in two of them, but three times too small in YFe₂, and in 29 crystals whose d ln m/d ln V was 1 or more, another meta-GGA found no magnetic order in half, and typically differed by a factor of two in the rest."}, "notes": ["The remaining notes are on the crystal's structure and ground state.", "r²SCAN can give a metal moments that are too large, or that the real one lacks, and can choose the wrong order."], "structure": {"cell": {"a": 4.416, "c": 10.185}, "sites": [["La", "2g", 0, 0.5, 0.2586], ["Mn", "1a", 0, 0, 0], ["Pd", "1b", 0.5, 0.5, 0], ["Pd", "2g", 0, 0.5, 0.6182], ["As", "1c", 0.5, 0.5, 0.5], ["As", "1d", 0, 0, 0.5], ["As", "2g", 0, 0.5, 0.8653]], "relaxed_in": "r²SCAN", "starting_structure": "a calculated one from the Alexandria database"}, "values": {"log_moment_slope_with_log_volume": 0.47, "hydrostatic_bulk_modulus_GPa": 103}, "ground_state": {"method": "r²SCAN", "program": "dft", "energy_above_hull_meV_per_atom": 34, "magnetic_order": "antiferromagnetic"}, "notes_on_the_results": {"notes": ["With 2% less and more volume (steps of 0.02 in ln V), and the shape and atoms relaxed, in the same magnetic order, the pressure changes by +2.17 and −1.97 GPa, which is a bulk modulus of 103 GPa. Each 1% of volume changes a by 0.36% and c by 0.28%.", "The integral of the spin density's size, which is 0.45 μB per atom, changes by −0.97% when squeezed and by +0.91% when stretched, so d ln m/d ln V is 0.47."]}, "run_times": {"this_property": ["r²SCAN relaxation in a fixed cell, 7 runs (20 atoms, 243 k-points, spin-polarised): from 59 s to 2.4 min (both of those: 2 steps) on 16 vCPUs, summing to 11 min."]}}